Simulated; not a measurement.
{"property": "hyperfine couplings of a paramagnetic defect, as ESR and ENDOR would see them", "host": "monoclinic HfO₂", "formula": "HfO2", "defect": "Si on a site of Hf next to an interstitial O", "symbol": "Si_Hf–O_i", "charge": 1, "spin_S": "1/2", "method": "Every coupling is calculated by DFT, and not measured, in the plane-wave PAW program VASP 6.6.1 (a patched build), with the tensors as in Szász, Hornos, Marsman and Gali (Phys. Rev. B 88, 075202). Each is under its method's name: the screened hybrid HSE06; DD-PBE0, an unscreened hybrid with a share of 1/ε∞ = 0.22 of exact exchange (with ε∞ from r²SCAN in our DFT code); the meta-GGA r²SCAN; or the GGA PBEsol. With less exact exchange a trapped carrier tends to spread further. The cell has 144 sites, on r²SCAN's lattice from our DFT code, with the Γ point alone, a cutoff of 400 eV and the PAW files Hf_sv, O and Si_GW. The starting structure and the spin came from an earlier search over sites, shapes and spins, in r²SCAN and HSE06 in our DFT code. HSE06 relaxed it at that spin, aiming at forces under 0.05 eV/Å. Each method was then made self-consistent at that one structure and spin, from HSE06's orbitals. The contact term includes VASP's perturbative term for the core's polarisation at O, which VASP finds with a GGA's potential in every method. It leaves out the frozen core's polarisation at Hf and Si. No quadrupole coupling is given for Hf, as the field gradient there depends too much on the PAW file or on spin–orbit coupling. The calculation is scalar-relativistic, with no spin–orbit coupling, and so has no g shift and no orbital term. It has no vibrations either. Nuclear spins, moments and abundances are from EasySpin's table, after Stone (IAEA INDC(NDS)-0658 and 0650).", "lab_check": "For nuclei other than transition-metal guests' own, the method passed its check against 73 measured couplings of 45 centres: HSE06's median error in a coupling's size was 7%, with 65 within 30%. DD-PBE0's was 7%, r²SCAN's 10% and PBEsol's 19%. HSE06's median error in 16 measured quadrupole couplings' sizes was 8%, and 58 of 71 centres had the point group of their source's model. Signs weren't checked, and many of the measured values were read from abstracts or from others' tables. Another 8 measured centres have no finished calculation.", "known_error": "In tests in HSE06 on a few centres, the largest coupling of the atom with the most spin changed by up to 7% in a cell twice as large (5 centres, in SiC, AlN, Si₃N₄ and HfO₂), by up to 3% with a higher cutoff and finer grids (9 centres), and by under 1% when relaxed further (10). In the first two of those tests, weaker couplings changed by up to 11% and 6%. All of those were at the Γ point. For five more centres in smaller cells of InGaZnO₄, In₂O₃ and ZnO, three of them at a mean-value point, the higher cutoff and finer grids changed none by over 4%. In narrower gaps the spin reaches further, and the errors are larger: for Se⁺ in Si, in PBEsol, 512 sites on a mesh changed the nearest Si's coupling by about 20%, and a weaker one by over a factor of two. Each PAW file was tested on a few small radicals or free ions, against all-electron X2C in PySCF in the same functional, with the coupling's operator by our own code. Each isotope below has VASP's error in a for the worst test with s-like spin, and for the worst with pure p or d spin, whose a comes from polarisation alone, where there was such a test. Those errors are percentages of the all-electron HSE06 value, and a positive one lies on the side away from zero. With p or d spin, much of r²SCAN's and PBEsol's difference from HSE06 in a is this error in the core's treatment, so b and the atoms' spins compare the functionals more fairly. The field gradients weren't tested in that way. Quadrupole couplings of B, Zn, Ga, Ge and In may be somewhat off. Searching 61 defects again, with three times the random moves, found a lower state at 7 of their 183 stable charges (4%).", "definitions": "Couplings are for H = S·A·I, with the state's whole spin S, and include the sign of the isotope's magnetic moment. The isotropic part a is the contact term. The axial part b is half of the dipolar principal value of largest size, so an axial tensor has a + 2b along its axis and a − b across it. At g = 2, 28.0 MHz splits a line by 1 mT. Vzz is the electric field gradient's principal value of largest size, and η is |Vxx − Vyy|/|Vzz|. In the methods other than HSE06, b and Vzz are from the principal values whose axes lie nearest to HSE06's. An atom's spin is the net spin, in electrons, of all the space that is nearer to it than to any other atom, so a vacancy's is shared among its neighbours. The parts by angular momentum are those within its PAW sphere, which misses much of a diffuse orbital and can take in some of a neighbour's. Places are in Å from the defect's middle. They and the axes are in the Cartesian frame of the primitive cell below. A small v is a vacancy.", "structure_in_HSE06": {"in_words": "One Si lies 0.63 Å from a 7-fold site of Hf, with 6 O at 1.72 to 1.88 Å. One O lies 0.94 Å from a 3-fold site of O, with 1 O at 1.32 Å, 1 Si at 1.83 Å and 1 Hf at 2.68 Å. Those two atoms are 1.83 Å apart.", "atoms_as_element_x_y_z_spin": ["Si -0.50 -0.53 0.56 -0.01", "O 0.50 0.53 -0.56 0.52", "O 0.57 1.79 -0.19 0.34", "O -1.46 -1.67 1.43 0.00", "O 1.06 -1.37 0.57 0.08", "O 0.22 0.35 1.98 0.00", "O -1.13 -1.32 -0.96 0.01", "O -1.83 0.76 0.91 0.00", "O -1.61 1.19 -1.76 0.02", "Hf -0.03 2.16 -2.62 0.00", "O 1.20 0.65 -3.22 0.01", "Hf 2.62 2.61 -0.29 0.00"]}, "spin_on_all_atoms_by_element": {"HSE06": {"Hf": 0.0, "O": 1.01, "Si": -0.01}, "DD-PBE0": {"Hf": 0.0, "O": 1.01, "Si": -0.01}, "r²SCAN": {"Hf": 0.0, "O": 1.01, "Si": -0.01}, "PBEsol": {"Hf": 0.0, "O": 1.0, "Si": -0.01}}, "isotopes": {"¹⁷O": {"I": "5/2", "γ/2π_MHz/T": -5.774, "Q_barn": -0.0256, "natural_abundance_percent": 0.038, "tests_on_radicals": {"with s-like spin": {"all_electron_a_in_HSE06_MHz": -275, "VASP's_error_percent": {"HSE06": 3, "r²SCAN": 15, "PBEsol": 6}}, "with pure p spin": {"all_electron_a_in_HSE06_MHz": -58.8, "VASP's_error_percent": {"HSE06": 5, "r²SCAN": 69, "PBEsol": 19}}, "VASP's_error_in_b_in_HSE06_percent": 2}}, "²⁹Si": {"I": "1/2", "γ/2π_MHz/T": -8.465, "natural_abundance_percent": 4.6832, "tests_on_radicals": {"with s-like spin": {"all_electron_a_in_HSE06_MHz": -416, "VASP's_error_percent": {"HSE06": 1, "r²SCAN": -5, "PBEsol": 2}}, "with pure p spin": {"all_electron_a_in_HSE06_MHz": -145, "VASP's_error_percent": {"HSE06": 3, "r²SCAN": -15, "PBEsol": 8}}, "VASP's_error_in_b_in_HSE06_percent": -1}}, "¹⁷⁷Hf": {"I": "7/2", "γ/2π_MHz/T": 1.728, "Q_barn": 3.37, "natural_abundance_percent": 18.6, "tests_on_radicals": {"with pure d spin": "none", "with s-like spin": {"all_electron_a_in_HSE06_MHz": 511, "VASP's_error_percent": {"HSE06": 10, "r²SCAN": 10, "PBEsol": 12}}, "VASP's_error_in_b_in_HSE06_percent": -7}}}, "about_the_shells": "No symmetry was imposed on the runs. The approximate point group has those of the crystal's operations that keep the nearby atoms within 0.07 Å (0.2 Å in a flexible network, if its bonds match), and the main spins and their couplings within 15%, in HSE06 or on a mesh if one was run. Spins and tensors are averaged over it, since the supercell and its k-point often have less symmetry than the defect. Where they split like nuclei by more than that, the group found is too low. A shell is the nuclei of one element that lie about as far from the defect's middle and whose principal values match within about 5% of the largest, by symmetry or by chance. Its values are their mean, and its place, neighbours and axis are those of one of them. Only the defect's own atoms, those with the most spin and the most strongly coupled are given, and none that lies nearly as close to the defect's image in the next cell. The values are for one frozen structure, whose spin can be gathered on fewer atoms than ESR finds. A real centre that hops or tunnels between like distortions shows their average, and one on another of the host's sites may differ.", "approximate_point_group": "C1", "shells": [{"nucleus": "¹⁷O", "count": 1, "role": "the defect's own and the one with the most spin in HSE06", "place_Å": "0.50 0.53 -0.56", "neighbours": "1 O at 1.32 Å, 1 Si at 1.83 Å and 1 Hf at 2.68 Å", "spin_on_each_atom": {"HSE06": 0.524, "DD-PBE0": 0.516, "r²SCAN": 0.483, "PBEsol": 0.441}, "spin_in_its_sphere_in_HSE06": {"s": 0.009, "p": 0.459}, "isotropic_a_MHz": {"HSE06": -48.1, "DD-PBE0": -44.2, "r²SCAN": -68.8, "PBEsol": -21.7}, "core's_part_of_a_in_HSE06_MHz": 80.8, "axial_b_MHz": {"HSE06": -96.2, "DD-PBE0": -94.9, "r²SCAN": -89.2, "PBEsol": -79.3}, "principal_values_in_HSE06_MHz": [-241, 49.6, 46.5], "axis_of_b_in_HSE06": "0.72 -0.27 0.64", "quadrupole_coupling_eQVzz/h_MHz": {"HSE06": 12.2, "DD-PBE0": 12.1, "r²SCAN": 11.6, "PBEsol": 10.6}, "η_in_HSE06": 0.99}, {"nucleus": "²⁹Si", "count": 1, "role": "the defect's own", "place_Å": "-0.50 -0.53 0.56", "from_the_nearest_atom_with_the_most_spin_Å": 1.83, "neighbours": "6 O at 1.72 to 1.88 Å", "spin_on_each_atom": {"HSE06": -0.007, "DD-PBE0": -0.007, "r²SCAN": -0.008, "PBEsol": -0.005}, "spin_in_its_sphere_in_HSE06": {"s": -0.002, "p": -0.004, "d": -0.002}, "isotropic_a_MHz": {"HSE06": 16.7, "DD-PBE0": 16.5, "r²SCAN": 19.2, "PBEsol": 16.5}, "axial_b_MHz": {"HSE06": -0.45, "DD-PBE0": -0.46, "r²SCAN": -0.28, "PBEsol": -0.43}, "principal_values_in_HSE06_MHz": [17.3, 17.0, 15.8], "axis_of_b_in_HSE06": "0.62 0.62 -0.48"}, {"nucleus": "¹⁷O", "count": 1, "place_Å": "0.57 1.79 -0.19", "from_the_nearest_atom_with_the_most_spin_Å": 1.32, "neighbours": "1 O at 1.32 Å and 2 Hf at 2.20 to 2.53 Å", "spin_on_each_atom": {"HSE06": 0.337, "DD-PBE0": 0.335, "r²SCAN": 0.316, "PBEsol": 0.303}, "spin_in_its_sphere_in_HSE06": {"s": 0.005, "p": 0.277}, "isotropic_a_MHz": {"HSE06": -28.5, "DD-PBE0": -25.9, "r²SCAN": -40.1, "PBEsol": -11.5}, "core's_part_of_a_in_HSE06_MHz": 49.0, "axial_b_MHz": {"HSE06": -61.3, "DD-PBE0": -60.6, "r²SCAN": -56.9, "PBEsol": -51.9}, "principal_values_in_HSE06_MHz": [-151, 35.1, 30.4], "axis_of_b_in_HSE06": "0.67 -0.29 0.68", "quadrupole_coupling_eQVzz/h_MHz": {"HSE06": -15.2, "DD-PBE0": -15.1, "r²SCAN": -15.2, "PBEsol": -14.4}, "η_in_HSE06": 0.78}, {"nucleus": "¹⁷O", "count": 1, "place_Å": "1.06 -1.37 0.57", "from_the_nearest_atom_with_the_most_spin_Å": 2.28, "neighbours": "1 Si at 1.77 Å and 2 Hf at 2.08 to 2.18 Å", "spin_on_each_atom": {"HSE06": 0.083, "DD-PBE0": 0.087, "r²SCAN": 0.11, "PBEsol": 0.121}, "spin_in_its_sphere_in_HSE06": {"s": 0.003, "p": 0.073}, "isotropic_a_MHz": {"HSE06": -16.3, "DD-PBE0": -15.8, "r²SCAN": -21.5, "PBEsol": -12.7}, "core's_part_of_a_in_HSE06_MHz": 12.1, "axial_b_MHz": {"HSE06": -14.7, "DD-PBE0": -15.2, "r²SCAN": -18.7, "PBEsol": -19.5}, "principal_values_in_HSE06_MHz": [-45.6, -1.71, -1.63], "axis_of_b_in_HSE06": "0.06 0.84 -0.53", "quadrupole_coupling_eQVzz/h_MHz": {"HSE06": -3.19, "DD-PBE0": -3.13, "r²SCAN": -2.8, "PBEsol": -2.59}, "η_in_HSE06": 0.14}, {"nucleus": "¹⁷O", "count": 1, "place_Å": "-1.04 3.67 -1.31", "from_the_nearest_atom_with_the_most_spin_Å": 3.58, "neighbours": "4 Hf at 2.12 to 2.24 Å", "spin_on_each_atom": {"HSE06": 0.017, "DD-PBE0": 0.018, "r²SCAN": 0.022, "PBEsol": 0.027}, "spin_in_its_sphere_in_HSE06": {"s": 0.001, "p": 0.015}, "isotropic_a_MHz": {"HSE06": -4.79, "DD-PBE0": -4.7, "r²SCAN": -6.24, "PBEsol": -4.33}, "core's_part_of_a_in_HSE06_MHz": 2.46, "axial_b_MHz": {"HSE06": -3.17, "DD-PBE0": -3.28, "r²SCAN": -3.98, "PBEsol": -4.42}, "principal_values_in_HSE06_MHz": [-11.1, -1.64, -1.59], "axis_of_b_in_HSE06": "-0.59 0.70 -0.40", "quadrupole_coupling_eQVzz/h_MHz": {"HSE06": -0.74, "DD-PBE0": -0.74, "r²SCAN": -0.77, "PBEsol": -0.75}, "η_in_HSE06": 0.6}, {"nucleus": "¹⁷O", "count": 1, "place_Å": "-1.61 1.19 -1.76", "from_the_nearest_atom_with_the_most_spin_Å": 2.51, "neighbours": "3 Hf at 2.04 to 2.10 Å", "spin_on_each_atom": {"HSE06": 0.02, "DD-PBE0": 0.021, "r²SCAN": 0.029, "PBEsol": 0.034}, "spin_in_its_sphere_in_HSE06": {"s": 0.001, "p": 0.018}, "isotropic_a_MHz": {"HSE06": -2.87, "DD-PBE0": -2.83, "r²SCAN": -4.85, "PBEsol": -3.13}, "core's_part_of_a_in_HSE06_MHz": 2.96, "axial_b_MHz": {"HSE06": -4.03, "DD-PBE0": -4.14, "r²SCAN": -5.25, "PBEsol": -5.6}, "principal_values_in_HSE06_MHz": [-10.9, 1.39, 0.94], "axis_of_b_in_HSE06": "0.79 -0.54 0.30", "quadrupole_coupling_eQVzz/h_MHz": {"HSE06": 2.48, "DD-PBE0": 2.44, "r²SCAN": 2.3, "PBEsol": 2.08}, "η_in_HSE06": 0.17}, {"nucleus": "¹⁷⁷Hf", "count": 1, "place_Å": "2.62 2.61 -0.29", "from_the_nearest_atom_with_the_most_spin_Å": 2.98, "neighbours": "7 O at 2.05 to 2.21 Å", "spin_on_each_atom": {"HSE06": 0.002, "DD-PBE0": 0.002, "r²SCAN": 0.001, "PBEsol": 0.002}, "spin_in_its_sphere_in_HSE06": {"p": 0.001}, "isotropic_a_MHz": {"HSE06": 7.37, "DD-PBE0": 7.55, "r²SCAN": 6.69, "PBEsol": 7.84}, "axial_b_MHz": {"HSE06": 1.7, "DD-PBE0": 1.71, "r²SCAN": 1.59, "PBEsol": 1.69}, "principal_values_in_HSE06_MHz": [10.8, 5.85, 5.51], "axis_of_b_in_HSE06": "0.88 0.42 -0.23"}, {"nucleus": "¹⁷⁷Hf", "count": 1, "place_Å": "-0.03 2.16 -2.62", "from_the_nearest_atom_with_the_most_spin_Å": 2.68, "neighbours": "8 O at 2.03 to 2.68 Å", "spin_on_each_atom": {"HSE06": -0.004, "DD-PBE0": -0.003, "r²SCAN": -0.003, "PBEsol": -0.001}, "spin_in_its_sphere_in_HSE06": {"d": -0.004}, "isotropic_a_MHz": {"HSE06": -4.91, "DD-PBE0": -4.58, "r²SCAN": -4.16, "PBEsol": -2.35}, "axial_b_MHz": {"HSE06": -0.25, "DD-PBE0": -0.23, "r²SCAN": -0.2, "PBEsol": -0.29}, "principal_values_in_HSE06_MHz": [-5.41, -4.8, -4.51], "axis_of_b_in_HSE06": "-0.07 0.89 -0.46"}], "agreement_between_methods": {"about": "Each is against HSE06. The overlap is 1 − Σ|s − s′|/Σ(|s| + |s′|) over all atoms, and is 1 where their spins are the same. The counts and the mean are over the shells above that have a principal value of 5 MHz or more in HSE06, and the mean is of the changes' sizes, in the principal value whose axis lies nearest to that of HSE06's largest. DD-PBE0 has nearly HSE06's share of exact exchange in this host, so their agreement is little test.", "DD-PBE0": {"overlap_of_the_atoms'_spins": 0.99, "shells_with_the_same_sign_of_a": "8 of 8", "same_strongest_shell": true, "mean_change_in_the_largest_principal_value_percent": 2}, "r²SCAN": {"overlap_of_the_atoms'_spins": 0.94, "shells_with_the_same_sign_of_a": "8 of 8", "same_strongest_shell": true, "mean_change_in_the_largest_principal_value_percent": 17}, "PBEsol": {"overlap_of_the_atoms'_spins": 0.88, "shells_with_the_same_sign_of_a": "8 of 8", "same_strongest_shell": true, "mean_change_in_the_largest_principal_value_percent": 20}}, "host_crystal": {"space_group": "P2_1/c", "primitive_cell_Å": ["5.1136 0.0000 -0.0068", "0.0000 5.1816 0.0000", "-0.8647 0.0000 5.2237"], "supercell_matrix": [[-1, 2, -1], [1, 2, 1], [2, -1, -1]], "nearest_image_Å": 12.4}, "run_times": ["a rough start in PBEsol or PBEsol+U, an HSE06 relaxation, and the couplings in HSE06 and then in the three other methods, in VASP (145 atoms): 7,386 s on 16 vCPUs (AMD EPYC)."]}